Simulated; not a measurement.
{"formula": "Y2OTe2", "space_group": "C2/m", "property": "spin–orbit splittings at the band edges", "method": {"name": "r²SCAN with spin–orbit coupling", "program": "dft", "known_error": "In our tests on 11 semiconductors with no atom heavier than tellurium, r²SCAN's split-off energies were typically 5% under the measured ones (in Carrier and Wei, arXiv:cond-mat/0403409), while its gaps are usually too narrow, and its spin splittings have had only one test against measurement (Sakano et al., arXiv:1205.3005)."}, "notes": ["The bands, and so the gap, were made self-consistent with spin–orbit coupling, with no atom moved.", "The crystal has an inversion, which with time reversal keeps every level twofold, so no band's spins are split.", "Coordinates of k are in the reciprocal axes of the conventional cell.", "The remaining notes are on the crystal's structure and ground state.", "With spin–orbit coupling a gap in r²SCAN+rVV10 is usually too narrow, so it needn't be nearer the real one than the gap without."], "caution": "The crystal's structure or ground state is in some doubt; see the notes after the results.", "structure": {"cell": {"a": 13.166, "b": 3.944, "c": 11.267, "beta": 123.5}, "sites": [["Y", "4i", 0.0279, 0, 0.1724], ["Y", "4i", 0.1864, 0, 0.5724], ["O", "4i", 0.2117, 0, 0.3872], ["Te", "4i", 0.335, 0, 0.9106], ["Te", "4i", 0.4707, 0, 0.3326]], "relaxed_in": "r²SCAN+rVV10", "starting_structure": "a calculated one from the Alexandria database"}, "values": {"r²SCAN_gap_without_the_coupling_eV": 0.5, "r²SCAN_gap_with_the_coupling_eV": 0.34, "valence_top_at": "near k = (0.17, 0, −0.42)", "conduction_bottom_at": "zone-boundary point k = (1, 0, 0)", "valence_spin_splitting_meV": 0, "valence_spin_splitting_coefficient_α_eV_Å": 0, "conduction_spin_splitting_meV": 0, "conduction_spin_splitting_coefficient_α_eV_Å": 0}, "ground_state": {"method": "r²SCAN+rVV10", "program": "dft", "energy_above_hull_meV_per_atom": 102, "magnetic_order": "none"}, "notes_on_the_results": {"notes": ["Without the coupling, neither edge is a threefold level that lies clear of the other bands, so no split-off energy is given.", "The remaining notes are on the crystal's structure and ground state.", "In r²SCAN+rVV10, a gap as narrow as this crystal's is often half the real one, or less."]}, "run_times": {"this_property": ["r²SCAN single point, 2 runs (10 atoms): 8 s (36 k-points) and 21 s (160 k-points) on 4 vCPUs (AMD EPYC).", "r²SCAN single point with band energies, 2 runs (10 atoms, 108 k-points): 9 s (bands at 61 k-points) and 13 s (bands at 179 k-points) on 16 vCPUs (AMD EPYC).", "r²SCAN single point with band energies (10 atoms, 108 k-points, bands at 41 k-points): 25 s on 4 vCPUs (AMD EPYC).", "r²SCAN+SOC single point with band energies (10 atoms, 81 k-points, with a search for the band edges over many further k-points): 18 s on 16 vCPUs (AMD EPYC).", "Together these used 14 vCPU-minutes."]}}